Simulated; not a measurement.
{"step": "iPr-amd* + O* → CH3CH(CH3)NC(CH3)NC(CH3)CH3* + OH*", "abbreviations": {"iPr-amd": "N,N'-diisopropylacetamidinate, C8H17N2"}, "face": "Cu(111)", "about": "Part of a network of reactions for the thermal atomic layer deposition of Cu on itself. The slab was cut from the crystal at rev-vdW-DF2's lattice (a = 3.608 Å), and is 6.2 Å thick, with its lowest 50% of atoms held. In rev-vdW-DF2's tests of this slab with Cl, CO and an adatom, a finer k-mesh than the energies' moved an energy of adsorption by up to 0.02 eV (1.4%), a wider cell (where the site was the same) by 0.03 eV (2.2%), and more held layers by 0.04 eV (3.0%), where the percentages are of those energies' mean size.", "method": "Plane-wave PAW DFT in our DFT code. rev-vdW-DF2 made the structures and vibrations, from starts that learned potentials proposed, and r²SCAN+rVV10, optB88-vdW and RPBE are single points on those structures. optB88-vdW is close kin to rev-vdW-DF2, so their agreement shows little, and RPBE has no dispersion, so it binds large fragments too weakly. A star marks what is adsorbed. Each fragment is alone in its cell on a clean face, where a film that grows is crowded and rough. Energies are electronic, with no zero-point energy unless they say so. The slab is Cu100, with its lowest 50 atoms held, in a cell of 1.41 nm² by 25 Å, with a dipole correction. Its k-mesh is 2×2 shifted for structures and 3×3 shifted for energies, which are extrapolated from a Gaussian smearing of 0.2 eV. Each energy had a search for lower electronic states. rev-vdW-DF2's also tested for a magnet, and the other methods have spin only where it found one. Wavenumbers are with the slab held still, so by the reduced mass the stretch of a bond to one of its atoms is too low, by up to about half where that atom is much the lighter. Reactants and products are each at their lowest found, and apart, from runs that aren't among those timed here. Atoms count as bonded within 1.22 times the sum of their covalent radii plus 0.1 Å, and hollows of different stacking aren't told apart.", "search": "The learned potential PET-MAD began 18 scans and 40 guesses with the bonds half made, and refined the lowest, which it also tried at 24 other places. Another learned potential climbed from 32 copies of the lowest tops. DFT tried 4 of the lowest paths, and a lower one may exist. Moves between sites and conformers are taken to be faster than the step. One calculator jumped between all these structures, which is the likely cause of any warning on its trajectory's energy.", "known_errors": ["Against 15 barriers of small molecules on Ru, Rh, Ir and NiAl, derived from measurements (three are those of functionals that match molecular beams, one of them RPBE), the mean absolute error was 0.41 eV (46% of the mean size) in rev-vdW-DF2, 0.50 (55%) in r²SCAN+rVV10, 0.35 (39%) in optB88-vdW and 0.16 (18%) in RPBE. On average rev-vdW-DF2 put the 7 from the gas 0.56 eV (77%) too low, the 5 splittings on the surface 0.29 eV (31%) too low and the 3 recombinations 0.28 eV (22%) too high. In rev-vdW-DF2, 29 differences between them of over 0.2 eV (0.87 on average) were 58% off, and 86% had the right sign. So rev-vdW-DF2 missed our pass mark (0.2 eV and 25%, with differences under 50% off and 85% right in sign). RPBE met it. Trends between faces are barely tested. No measured case had a halogen, a precursor or a large ligand, or was on Mo or a silicide.", "A random 162 steps were searched again on PET-MAD alone, about three times as hard and from another seed. In rev-vdW-DF2 its top was over 0.1 eV lower (about 14% of a typical barrier) in 24, and that much higher in 11. Only 10 of the lower ones were converged saddles that lead to the products, and those were at most 0.5 eV lower.", "As a test of the program alone, VASP made r²SCAN+rVV10 single points on the same structures for 1099 steps of smaller fragments without spin. Its barriers differed from our DFT code's by a mean 0.004 eV (0.6% of their mean size), and by at most 0.03."], "outcome": "The top is a saddle that was converged on DFT's forces, with a negative curvature along its mode. DFT relaxations from its two sides gave the structures before and after it. Those could stop at 0.05 eV/Å, so either may be a shelf and no true minimum.", "top_above_the_reactants_eV": {"rev-vdW-DF2": 0.88, "r²SCAN+rVV10": 1.01, "optB88-vdW": 0.92, "RPBE": 0.94, "range": "0.13 eV, 14% of their mean size (0.13 eV without RPBE)"}, "reaction_energy_eV": {"rev-vdW-DF2": 0.08, "r²SCAN+rVV10": -0.01, "optB88-vdW": 0.16, "RPBE": 0.41, "range": "0.42 eV, 255% of their mean size (0.17 eV without RPBE)", "signs": "too near zero to tell"}, "rates": {"about": "By transition-state theory, at kT/h over the highest in free energy of the top and the two sides, with no tunnelling, diffusion or count of equivalent paths. Where two fragments meet, a constant is per site, and is to be multiplied by both coverages. The adsorbate's atoms vibrate harmonically on a rigid slab, with imaginary modes and those under 50 cm⁻¹ raised to that, which understates the entropy of what is loosely bound.", "°C": [200, 300, 400], "forward": {"rev-vdW-DF2_zero_point_change_to_the_top_eV": -0.17, "rev-vdW-DF2_prefactor_over_the_top_at_300_°C_per_s": "3.8e+12", "log10_rate_constant_per_s": {"rev-vdW-DF2": [4.9, 6.3, 7.3], "r²SCAN+rVV10": [3.6, 5.2, 6.4], "optB88-vdW": [4.5, 6.0, 7.0], "RPBE": [4.4, 5.8, 6.9], "range": [1.3, 1.1, 0.9], "range_without_RPBE": [1.3, 1.1, 0.9]}}, "backward": {"rev-vdW-DF2_zero_point_change_to_the_top_eV": -0.1, "rev-vdW-DF2_prefactor_over_the_top_at_300_°C_per_s": "4.9e+12", "log10_rate_constant_per_s": {"rev-vdW-DF2": [5.3, 6.6, 7.5], "r²SCAN+rVV10": [2.9, 4.6, 5.8], "optB88-vdW": [5.6, 6.8, 7.7], "RPBE": [8.1, 8.9, 9.5], "range": [5.2, 4.3, 3.7], "range_without_RPBE": [2.7, 2.2, 1.9]}}}, "in_rev-vdW-DF2": {"apart": {"iPr-amd*": "N to 1 Cu (×2)", "O*": "O to 3 Cu", "CH3CH(CH3)NC(CH3)NC(CH3)CH3*": "C to 1 Cu; N to 2 Cu; N to 1 Cu", "OH*": "O to 3 Cu"}, "along_the_path": {"before": {"eV_against_the_top_on_the_structures_mesh": -0.8, "parting_C7–H8_Å": 1.11, "forming_H8–O28_Å": 2.54, "bonded": "N to 1 Cu (×2); O to 3 Cu"}, "top": {"eV_against_the_top_on_the_structures_mesh": 0.0, "parting_C7–H8_Å": 1.42, "forming_H8–O28_Å": 1.13, "bonded": "N to 1 Cu (×2); O to 3 Cu"}, "after": {"eV_against_the_top_on_the_structures_mesh": -0.64, "parting_C7–H8_Å": 4.6, "forming_H8–O28_Å": 0.97, "bonded": "N to 1 Cu; O to 3 Cu"}}, "at_the_top": {"bonds_to_the_slab_Å": {"N6–Cu(s)": [2.04], "N17–Cu(s)": [1.99], "O28–Cu(s)": [1.95, 1.96, 2.02]}, "own_bonds_Å": {"C1–C5": 1.51, "C5–N6": 1.35, "N6–C7": 1.4, "C7–C9": 1.51, "C7–C13": 1.52, "C5–N17": 1.33, "N17–C18": 1.48, "C18–C20": 1.53, "C18–C24": 1.53}, "bader_charge_e": -1.05, "bader_charges_e": {"C1": 0.03, "C5": 1.02, "N6": -1.12, "C7": 0.28, "C9": 0.02, "C13": 0.02, "N17": -1.1, "C18": 0.33, "C20": 0.02, "C24": 0.02, "O28": -1.03}, "work_function_eV": {"clean": 5.04, "with_it": 4.04}, "d_band_centre_of_the_bonded_atoms_when_clean_eV": -2.45, "largest_move_of_a_slab_atom_Å": 0.26, "wavenumbers_cm-1": "925i 34 52 75 79 96 133 147 154 162 168 182 197 220 244 259 281 295 320 327 343 385 413 425 446 470 496 564 642 704 776 799 858 888 909 926 928 954 996 1007 1042 1091 1093 1110 1115 1150 1180 1215 1261 1296 1310 1337 1343 1352 1354 1365 1389 1404 1409 1415 1420 1427 1433 1438 1446 1450 1459 1479 2688 2862 2903 2912 2916 2943 2967 2978 2983 2996 3002 3004 3012 3029 3045 3109", "structure_Å": "C1 0.00 0.00 4.38; H2 0.04 1.00 4.84; H3 -0.89 -0.51 4.75; H4 0.87 -0.55 4.72; C5 -0.04 0.09 2.87; N6 -1.26 0.13 2.29; C7 -2.43 0.42 3.01; H8 -3.28 1.04 2.06; C9 -3.33 -0.75 3.32; H10 -2.88 -1.41 4.08; H11 -4.31 -0.42 3.68; H12 -3.48 -1.38 2.42; C13 -2.47 1.60 3.97; H14 -2.19 1.34 5.00; H15 -1.80 2.41 3.62; H16 -3.49 2.01 4.02; N17 1.07 0.06 2.14; C18 2.41 -0.05 2.75; H19 3.09 0.07 1.88; C20 2.81 1.11 3.67; H21 2.52 2.07 3.21; H22 3.90 1.11 3.79; H23 2.36 1.05 4.67; C24 2.76 -1.44 3.29; H25 3.85 -1.52 3.43; H26 2.28 -1.69 4.25; H27 2.47 -2.22 2.57; O28 -3.89 1.45 1.20; Cu(s) -1.44 0.00 0.26; Cu(s) 1.09 0.05 0.16; Cu(s) -4.05 -0.07 -0.04; Cu(s) -5.35 2.29 0.08; Cu(s) -2.65 2.34 -0.01"}}, "notes": ["Whatever has over nine atoms other than H is in a wider cell than the rest. Each energy is taken against its own cell's clean slab."], "run_times": ["a search for a fragment's poses with the learned potential PET-MAD (127 atoms): 1,920 s on 16 vCPUs (Intel Xeon).", "a search for a step's saddles with the learned potential PET-MAD (128 atoms): 2,576 s on 16 vCPUs (AMD EPYC).", "rev-vdW-DF2 search for a saddle and its ends in our DFT code, with the learned potential PET-MAD choosing the steps, 2 runs (128 atoms): 2,317 to 2,684 s each on 16 vCPUs (AMD EPYC, Intel Xeon).", "rev-vdW-DF2 relaxation of a slab in our DFT code (100 atoms): 52 s on 16 vCPUs (AMD EPYC).", "rev-vdW-DF2 single point on a slab in our DFT code, with a search for lower electronic states, 3 runs (100 to 128 atoms): 39 to 845 s each on 16 vCPUs (AMD EPYC, Intel Xeon).", "r²SCAN+rVV10 single point on a slab in our DFT code, with a search for lower electronic states, 2 runs (100 to 128 atoms): 264 to 371 s each on 16 vCPUs (AMD EPYC).", "optB88-vdW single point on a slab in our DFT code, with a search for lower electronic states, 2 runs (100 to 128 atoms): 160 to 194 s each on 16 vCPUs (AMD EPYC, Intel Xeon).", "RPBE single point on a slab in our DFT code, with a search for lower electronic states, 2 runs (100 to 128 atoms): 92 to 118 s each on 16 vCPUs (AMD EPYC, Intel Xeon).", "searches for saddles and their ends with a learned potential, and not DFT (128 atoms): 20 s on one shared H100.", "rev-vdW-DF2 force constants of an adsorbate by finite differences in our DFT code, 5 runs (128 atoms): 984 to 4,631 s each on 16 vCPUs (AMD EPYC, Intel Xeon)."]}